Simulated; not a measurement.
{"formula": "K2EuGeSe5", "space_group": "P2_1/c", "property": "relaxed structure and ground state", "method": {"name": "revPBE", "program": "dft", "in_general": "The crystal is relaxed with density functional theory in a plane-wave PAW code, using revPBE, a GGA functional, with spin. DFT starts from a learned potential's guess (PET-MAD or PET-OMat) where that lies near the starting structure, and from the starting structure too where the guess goes far. A few collinear magnetic orders are tried wherever a moment survives, and the relaxation keeps the starting symmetry unless such an order lowers it. All this is at 0 K, for perfectly ordered crystals, without zero-point energy, spin–orbit coupling, a Hubbard U or long-range dispersion forces.", "caveats": ["The ground state's runs didn't search the filling of the open d or f shell, so a state of lower energy, perhaps with a gap, may have been missed."]}, "notes": ["Eu's 4f electrons are in the valence. Functionals often place such levels poorly, and we haven't tested revPBE on them."], "caution": "Some of these results are doubtful; see the notes after them.", "structure": {"cell": {"a": 12.102, "b": 10.355, "c": 9.178, "beta": 90.25}, "sites": [["K", "4e", 0.0284, 0.2076, 0.0139], ["K", "4e", 0.2077, 0.5396, 0.8733], ["Eu", "4e", 0.4823, 0.216, 0.1173], ["Ge", "4e", 0.2553, 0.0217, 0.8068], ["Se", "4e", 0.0738, 0.5046, 0.2051], ["Se", "4e", 0.2646, 0.6472, 0.4941], ["Se", "4e", 0.2885, 0.2344, 0.8966], ["Se", "4e", 0.4095, 0.5201, 0.1434], ["Se", "4e", 0.4233, 0.573, 0.6678]], "relaxed_in": "revPBE", "starting_structure": "a measured one from the Crystallography Open Database", "before_relaxation": {"space_group": "P2_1/c", "cell": {"a": 11.806, "b": 9.963, "c": 8.946, "beta": 91.19}, "sites": [["K", "4e", 0.0559, 0.1995, 0.0395], ["K", "4e", 0.1978, 0.5559, 0.8743], ["Eu", "4e", 0.4837, 0.2306, 0.1053], ["Ge", "4e", 0.253, 0.0207, 0.7908], ["Se", "4e", 0.0697, 0.5143, 0.1945], ["Se", "4e", 0.2468, 0.6306, 0.5004], ["Se", "4e", 0.2878, 0.2446, 0.8572], ["Se", "4e", 0.4037, 0.5381, 0.1352], ["Se", "4e", 0.4079, 0.566, 0.6589]]}}, "values": {"volume_Å3_per_atom": 31.95, "density_g_per_cm3": 4.03, "formation_energy_eV_per_atom": -0.995, "band_gap_eV": 0.09, "least_direct_gap_eV": 0.09, "magnetic_order": "antiferromagnetic", "net_spin_moment_μB_per_formula_unit": 0.0, "largest_atomic_spin_moment_μB": 6.8}, "measured": ["Measured at 167 K: a = 11.806 Å, b = 9.963 Å, c = 8.946 Å and β = 91.19° (Evenson and Dorhout, Inorganic Chemistry, 2001; COD 4319633). The relaxed volume is 9.3% larger. In the measured cell, the relaxed fractional coordinates put the farthest atom 0.40 Å from its measured place. One Se atom's nearest Se in the measured crystal lies at 2.44 Å, and in the relaxed one those two lie 2.61 Å apart. Either the calculation or the measurement may be at fault, since published coordinates are often much less sure than the cell."], "notes_on_the_results": {"notes": ["Relaxed K₂EuGeSe₅: space group P2_1/c, 36 atoms in the primitive cell, 31.95 Å³ per atom, 4.03 g/cm³", "Neighbours: K1 has 6 Se at 3.34 to 3.80 Å. K2 has 7 Se at 3.24 to 3.72 Å. Eu has 9 Se at 3.10 to 3.86 Å. Ge has 4 Se at 2.38 to 2.45 Å [GeSe₄ tetrahedron, angles 103 to 116°]. Se1 has 1 Ge at 2.40 Å and 6 K at 3.48 to 3.80 Å. Se2 has 1 Ge at 2.45 Å, 1 Se at 2.61 Å (Ge–Se–Se 104°), 1 Eu at 3.31 Å and 3 K (1 at 3.50, 1 at 3.60 and 1 at 3.72 Å). Se3 has 1 Ge at 2.38 Å, 2 Eu at 3.10 and 3.52 Å and 2 K at 3.31 and 3.34 Å. Se4 has 1 Ge at 2.44 Å, 1 Se at 2.83 Å (Ge–Se–Se 96°), 3 Eu (1 at 3.26, 1 at 3.28 and 1 at 3.86 Å) and 1 K at 3.48 Å. Se5 has 2 Se at 2.61 and 2.83 Å (177° apart), 3 Eu (1 at 3.11, 1 at 3.15 and 1 at 3.22 Å) and 1 K at 3.24 Å. The shortest K–Ge distance is 3.86 Å.", "DFT ends in this structure both from the starting structure and from a learned potential's guess.", "Formation energy: −0.995 eV per atom, from bcc K (space group Im-3m), bcc Eu (space group Im-3m, antiferromagnetic in revPBE), Ge (space group Fd-3m) and trigonal Se (space group P3_121).", "Magnetism: undecided, since the lowest states are too close to rank with confidence. One has a net moment of 7.0 μB per formula unit, and the results here are for another, which is antiferromagnetic, with no net moment. Spins are opposed in all of the Eu–Eu pairs at 4.64 Å and in all at 4.98 Å. The spins form (001) layers 2.1 to 2.4 Å apart, two up and two down. The moments within atomic spheres, whose radii are about 0.4 of each atom's shortest bond and so grow with it, are Eu ±6.80 μB.", "This is the lowest state found from 13 collinear starts. On the structure relaxed from parallel spins, rougher runs with fewer k-points give the states these energies in meV per Eu, by the share of Eu–Eu pairs that are opposed: all at 4.64 Å, all at 4.98 Å, none at 5.74 Å and all at 12.10 Å, −0.2; this order (all at 4.64 Å, all at 4.98 Å, none at 5.74 Å and none at 12.10 Å), −0.2; none at 4.64 Å, none at 4.98 Å, none at 5.74 Å and all at 12.10 Å, −0.2; parallel, 0. With the full k-points, and relaxed only where that promised a gain, this state lies 0.2 meV per Eu below parallel spins. Relaxing this order promised next to no gain, so its structure is the one to which the parallel start relaxed. The list leaves out further states, from +0.2 up.", "Band gap (revPBE): 0.09 eV, direct, at a point near k = (0.17, 0, 0.3). The valence bands are as high at the zone-boundary point k = (0, 0, 0.5), to within 0.01 eV. Here k is in the reciprocal axes of the conventional cell."]}, "run_times": {"this_calculation": ["The learned potential PET-OMat, first guess at the structure, which DFT may not use (36 atoms): 11 s on 4 vCPUs (Intel Xeon).", "revPBE single point, 22 runs (spin-polarised): from 15 s (36 atoms, 12 k-points) to 3.1 min (72 atoms, 18 k-points, light settings) on 16 vCPUs, summing to 31 min.", "revPBE relaxation, 3 runs (36 atoms, spin-polarised): from 48 s (36 k-points, 2 steps) to 2.9 min (24 k-points, 14 steps) on 16 vCPUs (AMD EPYC), summing to 4.8 min.", "revPBE single point with band energies, 2 runs (36 atoms, 36 k-points, spin-polarised): 2.3 min (bands at 33 k-points) and 7.5 min (bands at 69 k-points) on 16 vCPUs.", "Together these used 12 vCPU-hours."]}}